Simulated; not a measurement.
{"formula": "In3Ga8Sn3", "space_group": "Immm", "property": "plasma frequency and Fermi velocity", "method": {"name": "r²SCAN", "program": "The DFT code and BoltzTraP2 26.3.1", "known_error": "In our tests on 28 metals, its plasma frequencies missed the measured ones by 13% in the median and were mostly too high, most of all in the magnets Fe and FeSn, at 1.7 and 2.6 times the measured."}, "notes": ["BoltzTraP2 interpolated the bands from 5924 irreducible k-points. The sums over the Fermi surface are at 300 K, without spin–orbit coupling. The plasma frequency is Drude's, unscreened. All electrons are taken to have one mean free path λ, which isn't calculated. Correlations that make electrons heavier are left out.", "The remaining notes are on the crystal's structure and ground state.", "r²SCAN puts grey tin, the reference for Sn, about 0.1 eV per atom too far below white tin, the metal (against the real difference in Mehl et al., arXiv:2010.07168). So a metal's formation energy can be about 0.1 eV too high for each Sn atom, as our fit to measured intermetallics also finds, with a wide scatter. That changes its energy above the hull only where elemental Sn is a competing phase."], "structure": {"cell": {"a": 4.305, "b": 11.414, "c": 12.811}, "sites": [["In", "2a", 0, 0, 0], ["In", "4i", 0, 0, 0.3139], ["Ga", "8l", 0, 0.2488, 0.1607], ["Ga", "8l", 0, 0.3891, 0.326], ["Sn", "2d", 0.5, 0, 0.5], ["Sn", "4h", 0, 0.219, 0.5]], "relaxed_in": "r²SCAN", "starting_structure": "a calculated one from the Alexandria database"}, "values": {"plasma_frequency_eV": 6.17, "rms_fermi_velocity_1e5_m_per_s": 9.13, "resistivity_times_mean_free_path_1e-16_ohm_m2": 12.6, "lowest_plasma_frequency_eV": 5.52, "highest_plasma_frequency_eV": 6.91, "resistivity_times_mean_free_path_along_best_axis_1e-16_ohm_m2": 10.5, "resistivity_times_mean_free_path_along_worst_axis_1e-16_ohm_m2": 14.8}, "ground_state": {"method": "r²SCAN", "program": "dft", "energy_above_hull_meV_per_atom": 117, "magnetic_order": "none"}, "notes_on_the_results": {"notes": ["The plasma frequency is 6.91 eV along a, 5.99 along c and 5.52 along b, with a root mean square of 6.17. On their own k-mesh, these sums have 0.39 states per eV and atom at the Fermi level.", "The resistivity times λ is 10.5 × 10⁻¹⁶ Ω m² along a, 13.5 along c and 14.8 along b, with a harmonic mean of 12.6."]}, "run_times": {"this_property": ["r²SCAN single point with band energies, 15 runs (14 atoms, 135 k-points): from 15 s (bands at 121 k-points) to 91 s (bands at 1,481 k-points) on 16 vCPUs, summing to 11 min.", "BoltzTraP2, band interpolation and Boltzmann transport, 5 runs (14 atoms, 8 bands): from 4 s (54 irreducible k-points) to 30 s (2,106 irreducible k-points) on 4 vCPUs (AMD EPYC), summing to 64 s.", "BoltzTraP2, band interpolation and Boltzmann transport (14 atoms, 8 bands, 5,924 irreducible k-points): 2.0 min on 32 vCPUs (Intel Xeon).", "Together these used 4.0 vCPU-hours."]}}